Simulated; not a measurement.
{"formula": "Ba4ZnIn", "space_group": "P4/mmm", "property": "magnetic moments under pressure", "method": {"name": "r²SCAN+rVV10, from cells of slightly less and more volume with the shape and atoms relaxed, at 0 K", "program": "dft", "known_error": "In our tests of r²SCAN on three strongly magnetic metals, the net moment's fall with pressure was within 12% of the measured one in two of them, but three times too small in YFe₂, and in 29 crystals whose d ln m/d ln V was 1 or more, another meta-GGA found no magnetic order in half, and typically differed by a factor of two in the rest."}, "notes": ["Its molecules, chains or layers are only weakly bound to one another, so the modulus, and any slope per GPa, is rough."], "caution": "The crystal's structure or ground state is in some doubt; see the notes after the results.", "structure": {"cell": {"a": 4.175, "c": 15.445}, "sites": [["Ba", "2g", 0, 0, 0.3675], ["Ba", "2h", 0.5, 0.5, 0.122], ["Zn", "1a", 0, 0, 0], ["In", "1d", 0.5, 0.5, 0.5]], "relaxed_in": "r²SCAN+rVV10", "starting_structure": "a calculated one from the Alexandria database"}, "values": {"log_moment_slope_with_log_volume": 1.19, "hydrostatic_bulk_modulus_GPa": 15.4}, "ground_state": {"method": "r²SCAN+rVV10", "program": "dft", "energy_above_hull_meV_per_atom": 25, "magnetic_order": "ferromagnetic", "kind_of_order_is_decided_in_this_method": false}, "notes_on_the_results": {"notes": ["With 2% less and more volume (steps of 0.02 in ln V), and the shape and atoms relaxed, in the same magnetic order, the pressure changes by +0.32 and −0.30 GPa, which is a bulk modulus of 15.4 GPa. Each 1% of volume changes a by 0.27% and c by 0.46%.", "The integral of the spin density's size, which is 0.17 μB per atom, changes by −2.40% when squeezed and by +2.37% when stretched, so d ln m/d ln V is 1.19. The net moment changes by 0.000 and −0.001 μB per formula unit.", "The remaining notes are on the crystal's structure and ground state.", "The magnetic order is undecided, since the lowest states are too close to rank with confidence. DFT often gives a metal weak moments that the real one lacks, so this one's may not be real."]}, "run_times": {"this_property": ["r²SCAN+rVV10 relaxation in a fixed cell, 5 runs (6 atoms, 324 k-points, spin-polarised): from 25 s (3 steps) to 40 s (2 steps) on 16 vCPUs, summing to 2.8 min."]}}